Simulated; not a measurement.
{"formula": "TiPtGe", "space_group": "F-43m", "property": "point defect", "of": {"defect": "Sb on Ge's site"}, "method": {"name": "DD-RSH-CAM supercell at one k-point, with the atoms held where r²SCAN left them after a search in PBEsol, and corrected for its size", "program": "VASP 6.6.1, with our DFT code for the band gap and the permittivities, and pydefect 0.10.1 for the correction", "known_error": "Seventeen donors' levels were 0.19 eV from measured ones on average, but the six deeper than 0.1 eV were 0.4 off and the worst 1.7."}, "notes": ["Charges from +1 to −1 were calculated, in a supercell of 48 atoms whose images lie 10.3 Å apart. There, at one mean-value k-point, away from Γ, VASP relaxed eight defect structures with PBEsol, and then, with r²SCAN, the best at each charge that the defect held. A relaxation stops, often at its first step in the second functional, once it is predicted to gain under 4 meV more in the first or 8 meV in the second, and that gain is counted. One that runs out of steps may have up to 50 meV left. The size correction (after Kumagai and Oba) uses a static permittivity of 22.", "Only the nearest neighbours are listed, so longer bonds may be left out.", "The remaining notes are on the crystal's structure and ground state.", "In an intermetallic compound, boride, carbide or silicide of a transition metal, the gap in r²SCAN can be too wide as well as too narrow.", "With spin–orbit coupling a gap in r²SCAN is usually too narrow, so it needn't be nearer the real one than the gap without."], "caution": "Some of these results are doubtful; see the notes after them.", "structure": {"cell": {"a": 5.948}, "sites": [["Ti", "4a", 0, 0, 0], ["Pt", "4c", 0.25, 0.25, 0.25], ["Ge", "4b", 0.5, 0.5, 0.5]], "relaxed_in": "r²SCAN", "starting_structure": "a calculated one from the Materials Project"}, "values": {"host_band_gap_eV": 1.39, "stable_charges": [1, 0], "further_charges_may_be_stable": true, "transition_levels": [{"charges": "+1/0", "above_valence_band_eV": null, "below_conduction_band_eV": null}]}, "ground_state": {"method": "r²SCAN", "program": "our DFT code", "energy_above_hull_meV_per_atom": 0, "magnetic_order": "none"}, "notes_on_the_results": {"notes": ["VASP then ran DD-RSH-CAM on two of the defect's structures and on the perfect cell, with the atoms held. Those are the states that were stable in r²SCAN or might become so, and the hybrid hasn't tested any other charge. The valence-band top is the perfect cell's highest level, moved by r²SCAN's step from its k-point to the true top, and the gap of 1.4 eV is DD-RSH-CAM's by our DFT code. These values leave out spin–orbit coupling, which narrows the ground state's gap by 0.13 eV. DD-RSH-CAM's share of exact exchange falls from 100% at short range to 6% at long range, which is the inverse of the crystal's electronic permittivity, and is half way between at 0.3 Å. Where a band edge is made of d levels whose shell isn't full, DD-RSH-CAM's gap can be far too wide: by 1 to 3 eV in the monoxides from MnO to NiO (Liu et al., 2020, J. Phys.: Condens. Matter 32, 015502). In our tests it is 0.7 eV too wide in TiO₂, whose shell is empty, and in LiCoO₂, whose cobalt has no moment, it is 6.5 eV where HSE06 gives 4.2.", "A carrier is widely spread in the hybrid. In so small a cell its exchange with itself and the size correction then make its level too deep, so that isn't settled.", "As the Fermi level rises through the gap, the defect's charge goes from +1 to 0. (+1/0) isn't settled, and came out 1.31 eV above the valence-band top and 0.08 eV below the conduction-band bottom. No negative state was found to be stable in the gap.", "Counting from the valence-band top, the study from r²SCAN's energies, in HSE06's gap of 1.6 eV, has (+1/0) shallow, about 0.016 eV from the conduction-band bottom by a hydrogen-like model.", "At a charge of +1, it has 4 Pt at 2.63 Å and 6 Ti at 3.02 Å, where Ge had 4 Pt at 2.58 Å and 6 Ti at 2.97 Å. At a charge of 0, with one unpaired electron and 55% of the atoms' spin on six Ti, it has 4 Pt at 2.63 Å and 6 Ti at 3.02 Å, where Ge had 4 Pt at 2.58 Å and 6 Ti at 2.97 Å.", "At a charge of 0 a carrier has a wide orbital, which in so small a cell gains up to 0.12 eV too much by exchange with itself, so it may be bound that much less.", "At a charge of −1 the extra electrons spread widely from each of the search's usual starting structures that settled in PBEsol, whose conduction band lies too low. So four distorted starting structures were relaxed again at a k-point where that band lies 0.35 eV higher. None gave a settled structure with those electrons localised in the gap. A DX centre isn't ruled out."]}, "run_times": {"this_property": ["Our DFT code, r²SCAN DFPT permittivity and Born charges with their ground state (3 atoms, 7×7×7 k-mesh, further k-points of its own for the field's response): 12 s on 4 vCPUs (AMD EPYC).", "Our DFT code, RPA@r²SCAN dielectric matrix at one q-point with its ground state (3 atoms, 2×2×2 k-mesh, 472 empty bands, 150 eV screening cutoff): 4 s on 4 vCPUs (AMD EPYC).", "Our DFT code, DD-RSH-CAM single point (3 atoms, 7×7×7 k-mesh): 18 s on 16 vCPUs (AMD EPYC).", "Our DFT code, DD-RSH-CAM's screened stand-in single point with band energies (3 atoms, 7×7×7 k-mesh, bands at 3 k-points): 45 s on 16 vCPUs (AMD EPYC).", "Our DFT code, r²SCAN single point (3 atoms, 6×6×6 k-mesh): 4 s on 4 vCPUs (AMD EPYC).", "Our DFT code, HSE06 single point with band energies (3 atoms, 7×7×7 k-mesh, bands at 3 k-points): 24 s on 16 vCPUs (AMD EPYC).", "Our DFT code, r²SCAN single point with band energies (3 atoms, 7×7×7 k-mesh, bands at 4 k-points): 6 s on 4 vCPUs (AMD EPYC).", "Our DFT code, r²SCAN DFPT Γ-point phonons, permittivity and Born charges with their ground state (3 atoms, 7×7×7 k-mesh, further k-points of its own for the field's response): 13 s on 4 vCPUs (AMD EPYC).", "pydefect, finite-size charge corrections, 8 runs: 2 s each on 4 vCPUs (Intel Xeon), summing to 16 s.", "Its runs, timed or not, include those on the perfect crystal, and the semilocal search for the defect's structures."]}}